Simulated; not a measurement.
{"material": "amorphous Ta₀.₆Si₀.₄O₁.₄N₀.₆ on 4H-SiC", "family": "amorphous insulators on GaN and silicon carbide", "design": {"channel": "4H-SiC", "host": "Ta", "guest": "Si", "share": 0.4, "nitrogen": 0.3}, "what": "one periodic stack of amorphous Ta₀.₆Si₀.₄O₁.₄N₀.₆ and 4H-SiC(0001), with two interfaces", "formula": "Ta21C120H24N25O55Si134", "method": "Quenched from the melt with the learned potential PET-MAD, and partly relaxed in r²SCAN with the channel's inner planes held. The barriers use this stack's line-up, HSE06 edges for the channel, and dielectric-dependent PBE0 edges for the vibrating glass. The channel is two mirrored halves, whose backs are capped with hydrogen and face each other across a gap.", "check_against_measurements": {"summary": "Barriers for holes were compared with 18 photoemission values from three groups, mostly of simple oxides on GaN. A change of insulator within one group's values was 0.63 eV off, against 1.03 eV for predicting no change, but among the metal oxides alone it was hardly better than predicting no change. Barriers for electrons failed the same check (1.6 eV off, no better than no change), and oxynitrides, the interface's own dipole and the other properties are unchecked.", "properties": {"barrier for holes": {"bar": "missed, with an error in a change of 0.63 eV, where 0.5 was allowed and predicting no change gives 1.03", "least_change_taken_as_resolved": "0.65 eV"}}, "failed": {"barrier for electrons": "an error in a change of 1.63 eV, against a bar of 0.50 and 1.60 for predicting no change"}}, "known_limit": "Against 12 measured cases on GaN and SiC, ten of this method's conduction edges were within about 0.8 eV, as often high as low. MgO's was about 3 eV too low, and that of an oxide of Al and Ti 1.5 eV too high. So a change in the barrier for electrons between insulators was no better than predicting none.", "caveats": ["By our own rule, a cell is partly crystallised if its cations' strongest Bragg peak is over half a perfect crystal's. Glassy ones have 0.15 to 0.4 of it, and some lie between.", "The hybrid's gaps of these glasses can miss those of real films by about 2 eV either way. Silica's is 9.9 eV against a measured 8.9 (Afanas'ev and Stesmans, 2000), and MgO's barriers on GaN are 2.3 eV for holes and 0.1 for electrons, against a measured 1.2 and 2.8 (Supardan and colleagues, 2019)."], "quench_ps": 13.8, "partly_crystallised": false, "strongest_bragg_peak_of_the_cations": 0.222, "barriers_ev": {"electrons": -0.263, "holes": 1.618}, "r2scan_gap_at_one_k_point_ev": 0.651, "largest_force_left_ev_angstrom": 0.051, "structure_from_learned_potential": {"lattice_angstrom": [[9.228, 5.328, 0.0], [-9.228, 5.328, 0.0], [0.0, 0.0, 46.105]], "sites_fractional": [["Si", 0.9917, 0.4997, 0.5964], ["Si", 0.1562, 0.8304, 0.5969], ["Si", 0.0018, 0.0085, 0.5934], ["Si", 0.1668, 0.3418, 0.5921], ["Si", 0.331, 0.6707, 0.5979], ["Si", 0.3331, 0.1755, 0.5954], ["Si", 0.4985, 0.5089, 0.593], ["Si", 0.6654, 0.8418, 0.5932], ["Si", 0.4994, 0.0004, 0.5944], ["Si", 0.6606, 0.3317, 0.593], ["Si", 0.8275, 0.6726, 0.5956], ["Si", 0.8336, 0.1734, 0.5959], ["C", 0.16, 0.6674, 0.5827], ["C", 0.3284, 0.0016, 0.5839], ["C", 0.1684, 0.1724, 0.5797], ["C", 0.3331, 0.5061, 0.5802], ["C", 0.4967, 0.8353, 0.5801], ["C", 0.4979, 0.338, 0.5807], ["C", 0.666, 0.6736, 0.5804], ["C", 0.8352, 0.0065, 0.5803], ["C", 0.664, 0.1692, 0.58], ["C", 0.8275, 0.5034, 0.5819], ["C", 0.9956, 0.8362, 0.5815], ["C", 0.9977, 0.339, 0.581], ["Si", 0.1656, 0.6667, 0.5411], ["Si", 0.3321, 0.9996, 0.541], ["Si", 0.1673, 0.1675, 0.5394], ["Si", 0.3335, 0.5018, 0.5398], ["Si", 0.499, 0.8333, 0.5399], ["Si", 0.4991, 0.3336, 0.5396], ["Si", 0.667, 0.6682, 0.5396], ["Si", 0.8337, 0.0014, 0.5398], ["Si", 0.6665, 0.1667, 0.5397], ["Si", 0.8327, 0.5008, 0.5403], ["Si", 0.999, 0.8332, 0.5402], ["Si", 0.9992, 0.3345, 0.5401], ["C", 0.1667, 0.5, 0.5262], ["C", 0.3333, 0.8333, 0.5262], ["C", 0.1667, 1.0, 0.5262], ["C", 0.3333, 0.3333, 0.5262], ["C", 0.5, 0.6667, 0.5262], ["C", 0.5, 0.1667, 0.5262], ["C", 0.6667, 0.5, 0.5262], ["C", 0.8333, 0.8333, 0.5262], ["C", 0.6667, 1.0, 0.5262], ["C", 0.8333, 0.3333, 0.5262], ["C", 0.0, 0.6667, 0.5262], ["C", 0.0, 0.1667, 0.5262], ["Si", 0.1667, 0.5, 0.4852], ["Si", 0.3333, 0.8333, 0.4852], ["Si", 0.1667, 1.0, 0.4852], ["Si", 0.3333, 0.3333, 0.4852], ["Si", 0.5, 0.6667, 0.4852], ["Si", 0.5, 0.1667, 0.4852], ["Si", 0.6667, 0.5, 0.4852], ["Si", 0.8333, 0.8333, 0.4852], ["Si", 0.6667, 1.0, 0.4852], ["Si", 0.8333, 0.3333, 0.4852], ["Si", 0.0, 0.6667, 0.4852], ["Si", 0.0, 0.1667, 0.4852], ["C", 0.1667, 0.6667, 0.4715], ["C", 0.3333, 0.0, 0.4715], ["C", 0.1667, 0.1667, 0.4715], ["C", 0.3333, 0.5, 0.4715], ["C", 0.5, 0.8333, 0.4715], ["C", 0.5, 0.3333, 0.4715], ["C", 0.6667, 0.6667, 0.4715], ["C", 0.8333, 0.0, 0.4715], ["C", 0.6667, 0.1667, 0.4715], ["C", 0.8333, 0.5, 0.4715], ["C", 0.0, 0.8333, 0.4715], ["C", 0.0, 0.3333, 0.4715], ["Si", 0.1667, 0.6667, 0.4305], ["Si", 0.3333, 0.0, 0.4305], ["Si", 0.1667, 0.1667, 0.4305], ["Si", 0.3333, 0.5, 0.4305], ["Si", 0.5, 0.8333, 0.4305], ["Si", 0.5, 0.3333, 0.4305], ["Si", 0.6667, 0.6667, 0.4305], ["Si", 0.8333, 0.0, 0.4305], ["Si", 0.6667, 0.1667, 0.4305], ["Si", 0.8333, 0.5, 0.4305], ["Si", 0.0, 0.8333, 0.4305], ["Si", 0.0, 0.3333, 0.4305], ["C", 1.0, 0.5, 0.417], ["C", 0.1667, 0.8333, 0.417], ["C", 0.0, 0.0, 0.417], ["C", 0.1667, 0.3333, 0.417], ["C", 0.3333, 0.6667, 0.417], ["C", 0.3333, 0.1667, 0.417], ["C", 0.5, 0.5, 0.417], ["C", 0.6667, 0.8333, 0.417], ["C", 0.5, 1.0, 0.417], ["C", 0.6667, 0.3333, 0.417], ["C", 0.8333, 0.6667, 0.417], ["C", 0.8333, 0.1667, 0.417], ["Si", 1.0, 0.5, 0.3759], ["Si", 0.1667, 0.8333, 0.3759], ["Si", 0.0, 0.0, 0.3759], ["Si", 0.1667, 0.3333, 0.3759], ["Si", 0.3333, 0.6667, 0.3759], ["Si", 0.3333, 0.1667, 0.3759], ["Si", 0.5, 0.5, 0.3759], ["Si", 0.6667, 0.8333, 0.3759], ["Si", 0.5, 1.0, 0.3759], ["Si", 0.6667, 0.3333, 0.3759], ["Si", 0.8333, 0.6667, 0.3759], ["Si", 0.8333, 0.1667, 0.3759], ["C", 0.1667, 0.6667, 0.3623], ["C", 0.3333, 0.0, 0.3623], ["C", 0.1667, 0.1667, 0.3623], ["C", 0.3333, 0.5, 0.3623], ["C", 0.5, 0.8333, 0.3623], ["C", 0.5, 0.3333, 0.3623], ["C", 0.6667, 0.6667, 0.3623], ["C", 0.8333, 0.0, 0.3623], ["C", 0.6667, 0.1667, 0.3623], ["C", 0.8333, 0.5, 0.3623], ["C", 0.0, 0.8333, 0.3623], ["C", 0.0, 0.3333, 0.3623], ["H", 0.1667, 0.6667, 0.3391], ["H", 0.3333, 0.0, 0.3391], ["H", 0.1667, 0.1667, 0.3391], ["H", 0.3333, 0.5, 0.3391], ["H", 0.5, 0.8333, 0.3391], ["H", 0.5, 0.3333, 0.3391], ["H", 0.6667, 0.6667, 0.3391], ["H", 0.8333, 0.0, 0.3391], ["H", 0.6667, 0.1667, 0.3391], ["H", 0.8333, 0.5, 0.3391], ["H", 0.0, 0.8333, 0.3391], ["H", 0.0, 0.3333, 0.3391], ["Si", 0.0037, 0.5018, 0.0001], ["Si", 0.1638, 0.831, 0.9997], ["Si", 0.9992, 0.9955, 0.9996], ["Si", 0.1698, 0.3338, 0.9982], ["Si", 0.3467, 0.6686, 0.9974], ["Si", 0.3359, 0.1662, 0.0013], ["Si", 0.5025, 0.4961, 0.0], ["Si", 0.6694, 0.8382, 0.0003], ["Si", 0.5081, 0.0071, 0.9999], ["Si", 0.6692, 0.3381, 0.999], ["Si", 0.8313, 0.6656, 0.0041], ["Si", 0.8359, 0.1715, 1.0], ["C", 0.1749, 0.6688, 0.0118], ["C", 0.3346, 0.9979, 0.0126], ["C", 0.1663, 0.1652, 0.0128], ["C", 0.336, 0.499, 0.0127], ["C", 0.503, 0.8374, 0.0134], ["C", 0.5024, 0.3323, 0.0145], ["C", 0.6642, 0.6674, 0.0142], ["C", 0.8366, 0.0035, 0.0129], ["C", 0.6711, 0.1725, 0.014], ["C", 0.8354, 0.5004, 0.0143], ["C", 0.0006, 0.8329, 0.0153], ["C", 0.0041, 0.334, 0.0135], ["Si", 0.1689, 0.6672, 0.0538], ["Si", 0.3335, 0.9992, 0.0543], ["Si", 0.1661, 0.1666, 0.0542], ["Si", 0.3333, 0.4997, 0.054], ["Si", 0.5, 0.8339, 0.0544], ["Si", 0.5007, 0.3332, 0.0549], ["Si", 0.6654, 0.6667, 0.055], ["Si", 0.834, 0.0009, 0.0544], ["Si", 0.6676, 0.1681, 0.0546], ["Si", 0.8335, 0.4992, 0.055], ["Si", 0.0005, 0.8336, 0.0554], ["Si", 0.001, 0.3333, 0.0544], ["C", 0.1667, 0.5, 0.0681], ["C", 0.3333, 0.8333, 0.0681], ["C", 0.1667, 1.0, 0.0681], ["C", 0.3333, 0.3333, 0.0681], ["C", 0.5, 0.6667, 0.0681], ["C", 0.5, 0.1667, 0.0681], ["C", 0.6667, 0.5, 0.0681], ["C", 0.8333, 0.8333, 0.0681], ["C", 0.6667, 1.0, 0.0681], ["C", 0.8333, 0.3333, 0.0681], ["C", 0.0, 0.6667, 0.0681], ["C", 0.0, 0.1667, 0.0681], ["Si", 0.1667, 0.5, 0.1092], ["Si", 0.3333, 0.8333, 0.1092], ["Si", 0.1667, 1.0, 0.1092], ["Si", 0.3333, 0.3333, 0.1092], ["Si", 0.5, 0.6667, 0.1092], ["Si", 0.5, 0.1667, 0.1092], ["Si", 0.6667, 0.5, 0.1092], ["Si", 0.8333, 0.8333, 0.1092], ["Si", 0.6667, 1.0, 0.1092], ["Si", 0.8333, 0.3333, 0.1092], ["Si", 0.0, 0.6667, 0.1092], ["Si", 0.0, 0.1667, 0.1092], ["C", 0.1667, 0.6667, 0.1229], ["C", 0.3333, 0.0, 0.1229], ["C", 0.1667, 0.1667, 0.1229], ["C", 0.3333, 0.5, 0.1229], ["C", 0.5, 0.8333, 0.1229], ["C", 0.5, 0.3333, 0.1229], ["C", 0.6667, 0.6667, 0.1229], ["C", 0.8333, 0.0, 0.1229], ["C", 0.6667, 0.1667, 0.1229], ["C", 0.8333, 0.5, 0.1229], ["C", 0.0, 0.8333, 0.1229], ["C", 0.0, 0.3333, 0.1229], ["Si", 0.1667, 0.6667, 0.1638], ["Si", 0.3333, 0.0, 0.1638], ["Si", 0.1667, 0.1667, 0.1638], ["Si", 0.3333, 0.5, 0.1638], ["Si", 0.5, 0.8333, 0.1638], ["Si", 0.5, 0.3333, 0.1638], ["Si", 0.6667, 0.6667, 0.1638], ["Si", 0.8333, 0.0, 0.1638], ["Si", 0.6667, 0.1667, 0.1638], ["Si", 0.8333, 0.5, 0.1638], ["Si", 0.0, 0.8333, 0.1638], ["Si", 0.0, 0.3333, 0.1638], ["C", 1.0, 0.5, 0.1774], ["C", 0.1667, 0.8333, 0.1774], ["C", 0.0, 0.0, 0.1774], ["C", 0.1667, 0.3333, 0.1774], ["C", 0.3333, 0.6667, 0.1774], ["C", 0.3333, 0.1667, 0.1774], ["C", 0.5, 0.5, 0.1774], ["C", 0.6667, 0.8333, 0.1774], ["C", 0.5, 1.0, 0.1774], ["C", 0.6667, 0.3333, 0.1774], ["C", 0.8333, 0.6667, 0.1774], ["C", 0.8333, 0.1667, 0.1774], ["Si", 1.0, 0.5, 0.2184], ["Si", 0.1667, 0.8333, 0.2184], ["Si", 0.0, 0.0, 0.2184], ["Si", 0.1667, 0.3333, 0.2184], ["Si", 0.3333, 0.6667, 0.2184], ["Si", 0.3333, 0.1667, 0.2184], ["Si", 0.5, 0.5, 0.2184], ["Si", 0.6667, 0.8333, 0.2184], ["Si", 0.5, 1.0, 0.2184], ["Si", 0.6667, 0.3333, 0.2184], ["Si", 0.8333, 0.6667, 0.2184], ["Si", 0.8333, 0.1667, 0.2184], ["C", 0.1667, 0.6667, 0.2321], ["C", 0.3333, 0.0, 0.2321], ["C", 0.1667, 0.1667, 0.2321], ["C", 0.3333, 0.5, 0.2321], ["C", 0.5, 0.8333, 0.2321], ["C", 0.5, 0.3333, 0.2321], ["C", 0.6667, 0.6667, 0.2321], ["C", 0.8333, 0.0, 0.2321], ["C", 0.6667, 0.1667, 0.2321], ["C", 0.8333, 0.5, 0.2321], ["C", 0.0, 0.8333, 0.2321], ["C", 0.0, 0.3333, 0.2321], ["H", 0.1667, 0.6667, 0.2553], ["H", 0.3333, 0.0, 0.2553], ["H", 0.1667, 0.1667, 0.2553], ["H", 0.3333, 0.5, 0.2553], ["H", 0.5, 0.8333, 0.2553], ["H", 0.5, 0.3333, 0.2553], ["H", 0.6667, 0.6667, 0.2553], ["H", 0.8333, 0.0, 0.2553], ["H", 0.6667, 0.1667, 0.2553], ["H", 0.8333, 0.5, 0.2553], ["H", 0.0, 0.8333, 0.2553], ["H", 0.0, 0.3333, 0.2553], ["O", 0.225, 0.7932, 0.9029], ["Ta", 0.2203, 0.5868, 0.7991], ["Si", 0.0449, 0.7472, 0.7064], ["O", 0.5053, 0.8646, 0.8618], ["Ta", 0.7908, 0.369, 0.7411], ["O", 0.6341, 0.9594, 0.7786], ["O", 0.3354, 0.1673, 0.966], ["O", 0.6545, 0.9904, 0.6767], ["O", 0.3301, 0.6675, 0.6317], ["O", 0.1367, 0.203, 0.8134], ["N", 0.7679, 0.5261, 0.8158], ["O", 0.8203, 0.9967, 0.8274], ["O", 0.4111, 0.7673, 0.8041], ["N", 0.5194, 0.1218, 0.9083], ["N", 0.3334, 0.2049, 0.6342], ["Ta", 0.9347, 0.3532, 0.876], ["O", 0.1169, 0.815, 0.6324], ["N", 0.4708, 0.2228, 0.7977], ["Ta", 0.4025, 0.2075, 0.8817], ["O", 0.2596, 0.4858, 0.8289], ["N", 0.9362, 0.6271, 0.6804], ["N", 0.9217, 0.1161, 0.7733], ["N", 0.9825, 0.5005, 0.7393], ["Ta", 0.0292, 0.6396, 0.9024], ["Ta", 0.1594, 0.2574, 0.7659], ["N", 0.5132, 0.9036, 0.7224], ["N", 0.3664, 0.3443, 0.7542], ["Ta", 0.6365, 0.8301, 0.7045], ["Si", 0.4955, 0.2755, 0.6533], ["Si", 0.6447, 0.5955, 0.6523], ["O", 0.3366, 0.9479, 0.7664], ["O", 0.5683, 0.2986, 0.8551], ["Si", 0.9838, 0.7713, 0.655], ["O", 0.8373, 0.2364, 0.9113], ["O", 0.0609, 0.2918, 0.8617], ["Ta", 0.3262, 0.2951, 0.9392], ["O", 0.1272, 0.8223, 0.9646], ["Si", 0.1547, 0.5803, 0.7281], ["O", 0.5088, 0.4786, 0.965], ["Ta", 0.3699, 0.1469, 0.765], ["O", 0.3906, 0.6724, 0.9627], ["Si", 0.9415, 0.6182, 0.8312], ["O", 0.176, 0.4693, 0.7062], ["O", 0.835, 0.1857, 0.9638], ["O", 0.9854, 0.9601, 0.9642], ["Ta", 0.4326, 0.8487, 0.7605], ["O", 0.7536, 0.1539, 0.7344], ["Ta", 0.8121, 0.4392, 0.6627], ["N", 0.0043, 0.4948, 0.9638], ["Ta", 0.0129, 0.9723, 0.722], ["O", 0.8295, 0.6717, 0.9682], ["O", 0.6721, 0.8639, 0.6285], ["Ta", 0.6617, 0.1913, 0.9387], ["O", 0.6049, 0.0753, 0.8244], ["O", 0.637, 0.7077, 0.6747], ["O", 0.5062, 0.3846, 0.9138], ["O", 0.5456, 0.6482, 0.7286], ["Si", 0.9779, 0.8122, 0.9512], ["O", 0.0768, 0.6291, 0.8105], ["O", 0.3386, 0.018, 0.8669], ["O", 0.5382, 0.0371, 0.9649], ["Ta", 0.956, 0.0061, 0.8], ["Si", 0.1984, 0.3191, 0.841], ["N", 0.8192, 0.1652, 0.6319], ["Si", 0.1633, 0.1892, 0.6416], ["O", 0.1228, 0.4027, 0.7807], ["N", 0.9202, 0.7278, 0.9193], ["N", 0.2772, 0.6485, 0.7567], ["O", 0.6384, 0.3203, 0.6301], ["Ta", 0.5948, 0.1139, 0.703], ["N", 0.8207, 0.9212, 0.7205], ["Ta", 0.512, 0.4615, 0.7242], ["O", 0.0009, 0.7971, 0.7367], ["Ta", 0.6547, 0.2964, 0.8192], ["O", 0.611, 0.6646, 0.925], ["N", 0.6715, 0.3495, 0.961], ["N", 0.8183, 0.6782, 0.6349], ["N", 0.0772, 0.4829, 0.9078], ["O", 0.6682, 0.8488, 0.9652], ["Si", 0.6748, 0.0113, 0.6407], ["O", 0.5222, 0.0013, 0.6295], ["O", 0.5053, 0.8469, 0.9192], ["O", 0.0356, 0.0322, 0.6291], ["Si", 0.5411, 0.7508, 0.9415], ["O", 0.7843, 0.4575, 0.9095], ["Si", 0.7675, 0.1271, 0.7694], ["O", 0.1006, 0.2104, 0.7251], ["O", 0.1855, 0.7287, 0.7107], ["O", 0.167, 0.329, 0.6272], ["N", 0.7658, 0.3086, 0.6945], ["O", 0.5176, 0.526, 0.6284], ["Ta", 0.4205, 0.9245, 0.8918], ["O", 0.8151, 0.3038, 0.8444], ["O", 0.95, 0.4784, 0.6315], ["N", 0.1417, 0.0603, 0.7671], ["Ta", 0.6038, 0.9025, 0.8259], ["O", 0.4833, 0.1466, 0.6748], ["N", 0.6105, 0.4414, 0.6729], ["Ta", 0.6929, 0.532, 0.9327], ["O", 0.3576, 0.3789, 0.6957], ["O", 0.3182, 0.2975, 0.8569], ["Si", 0.7695, 0.6939, 0.8156], ["O", 0.9334, 0.7704, 0.8339], ["O", 0.8398, 0.8102, 0.7875], ["Si", 0.188, 0.3282, 0.6984], ["O", 0.1136, 0.2027, 0.6741], ["N", 0.7615, 0.2762, 0.7807], ["O", 0.6393, 0.7196, 0.8257], ["N", 0.2439, 0.1689, 0.9094], ["O", 0.685, 0.4736, 0.7379], ["N", 0.0509, 0.8945, 0.6856], ["Ta", 0.0163, 0.3596, 0.9418], ["N", 0.1724, 0.3314, 0.9597], ["O", 0.5082, 0.1794, 0.7327], ["N", 0.9807, 0.5687, 0.8638]]}, "structure_after_r2scan": {"lattice_angstrom": [[9.228, 5.328, 0.0], [-9.228, 5.328, 0.0], [0.0, 0.0, 46.105]], "sites_fractional": [["Si", 0.9941, 0.4973, 0.5954], ["Si", 0.1565, 0.8262, 0.5964], ["Si", 0.0017, 0.0048, 0.5933], ["Si", 0.1673, 0.3382, 0.5923], ["Si", 0.3319, 0.6677, 0.5976], ["Si", 0.3334, 0.1713, 0.5951], ["Si", 0.4988, 0.5049, 0.5929], ["Si", 0.6657, 0.839, 0.5929], ["Si", 0.4989, 0.9965, 0.5941], ["Si", 0.6601, 0.3285, 0.5923], ["Si", 0.8281, 0.6687, 0.5951], ["Si", 0.8327, 0.1721, 0.5964], ["C", 0.1615, 0.6651, 0.5822], ["C", 0.3285, 0.9982, 0.5839], ["C", 0.1684, 0.1693, 0.5797], ["C", 0.3332, 0.5027, 0.5804], ["C", 0.4973, 0.8328, 0.5799], ["C", 0.4978, 0.3349, 0.5805], ["C", 0.666, 0.6709, 0.5806], ["C", 0.8356, 0.0054, 0.5808], ["C", 0.664, 0.1664, 0.58], ["C", 0.8279, 0.5003, 0.5817], ["C", 0.996, 0.8335, 0.5815], ["C", 0.9983, 0.3355, 0.581], ["Si", 0.1659, 0.6661, 0.5408], ["Si", 0.3321, 0.999, 0.5408], ["Si", 0.1675, 0.1671, 0.5393], ["Si", 0.3335, 0.5011, 0.5399], ["Si", 0.4991, 0.8327, 0.5398], ["Si", 0.4989, 0.333, 0.5395], ["Si", 0.6668, 0.6678, 0.5396], ["Si", 0.8339, 0.0016, 0.5399], ["Si", 0.6666, 0.1662, 0.5396], ["Si", 0.8326, 0.5003, 0.5401], ["Si", 0.9988, 0.8327, 0.5401], ["Si", 0.9992, 0.3336, 0.54], ["C", 0.1667, 0.5, 0.5262], ["C", 0.3333, 0.8333, 0.5262], ["C", 0.1667, 1.0, 0.5262], ["C", 0.3333, 0.3333, 0.5262], ["C", 0.5, 0.6667, 0.5262], ["C", 0.5, 0.1667, 0.5262], ["C", 0.6667, 0.5, 0.5262], ["C", 0.8333, 0.8333, 0.5262], ["C", 0.6667, 1.0, 0.5262], ["C", 0.8333, 0.3333, 0.5262], ["C", 0.0, 0.6667, 0.5262], ["C", 0.0, 0.1667, 0.5262], ["Si", 0.1667, 0.5, 0.4852], ["Si", 0.3333, 0.8333, 0.4852], ["Si", 0.1667, 1.0, 0.4852], ["Si", 0.3333, 0.3333, 0.4852], ["Si", 0.5, 0.6667, 0.4852], ["Si", 0.5, 0.1667, 0.4852], ["Si", 0.6667, 0.5, 0.4852], ["Si", 0.8333, 0.8333, 0.4852], ["Si", 0.6667, 1.0, 0.4852], ["Si", 0.8333, 0.3333, 0.4852], ["Si", 0.0, 0.6667, 0.4852], ["Si", 0.0, 0.1667, 0.4852], ["C", 0.1667, 0.6667, 0.4715], ["C", 0.3333, 0.0, 0.4715], ["C", 0.1667, 0.1667, 0.4715], ["C", 0.3333, 0.5, 0.4715], ["C", 0.5, 0.8333, 0.4715], ["C", 0.5, 0.3333, 0.4715], ["C", 0.6667, 0.6667, 0.4715], ["C", 0.8333, 0.0, 0.4715], ["C", 0.6667, 0.1667, 0.4715], ["C", 0.8333, 0.5, 0.4715], ["C", 0.0, 0.8333, 0.4715], ["C", 0.0, 0.3333, 0.4715], ["Si", 0.1667, 0.6667, 0.4305], ["Si", 0.3333, 0.0, 0.4305], ["Si", 0.1667, 0.1667, 0.4305], ["Si", 0.3333, 0.5, 0.4305], ["Si", 0.5, 0.8333, 0.4305], ["Si", 0.5, 0.3333, 0.4305], ["Si", 0.6667, 0.6667, 0.4305], ["Si", 0.8333, 0.0, 0.4305], ["Si", 0.6667, 0.1667, 0.4305], ["Si", 0.8333, 0.5, 0.4305], ["Si", 0.0, 0.8333, 0.4305], ["Si", 0.0, 0.3333, 0.4305], ["C", 1.0, 0.5, 0.417], ["C", 0.1667, 0.8333, 0.417], ["C", 0.0, 0.0, 0.417], ["C", 0.1667, 0.3333, 0.417], ["C", 0.3333, 0.6667, 0.417], ["C", 0.3333, 0.1667, 0.417], ["C", 0.5, 0.5, 0.417], ["C", 0.6667, 0.8333, 0.417], ["C", 0.5, 1.0, 0.417], ["C", 0.6667, 0.3333, 0.417], ["C", 0.8333, 0.6667, 0.417], ["C", 0.8333, 0.1667, 0.417], ["Si", 1.0, 0.5, 0.3759], ["Si", 0.1667, 0.8333, 0.3759], ["Si", 0.0, 0.0, 0.3759], ["Si", 0.1667, 0.3333, 0.3759], ["Si", 0.3333, 0.6667, 0.3759], ["Si", 0.3333, 0.1667, 0.3759], ["Si", 0.5, 0.5, 0.3759], ["Si", 0.6667, 0.8333, 0.3759], ["Si", 0.5, 1.0, 0.3759], ["Si", 0.6667, 0.3333, 0.3759], ["Si", 0.8333, 0.6667, 0.3759], ["Si", 0.8333, 0.1667, 0.3759], ["C", 0.1667, 0.6667, 0.3623], ["C", 0.3333, 0.0, 0.3623], ["C", 0.1667, 0.1667, 0.3623], ["C", 0.3333, 0.5, 0.3623], ["C", 0.5, 0.8333, 0.3623], ["C", 0.5, 0.3333, 0.3623], ["C", 0.6667, 0.6667, 0.3623], ["C", 0.8333, 0.0, 0.3623], ["C", 0.6667, 0.1667, 0.3623], ["C", 0.8333, 0.5, 0.3623], ["C", 0.0, 0.8333, 0.3623], ["C", 0.0, 0.3333, 0.3623], ["H", 0.1667, 0.6667, 0.3391], ["H", 0.3333, 0.0, 0.3391], ["H", 0.1667, 0.1667, 0.3391], ["H", 0.3333, 0.5, 0.3391], ["H", 0.5, 0.8333, 0.3391], ["H", 0.5, 0.3333, 0.3391], ["H", 0.6667, 0.6667, 0.3391], ["H", 0.8333, 0.0, 0.3391], ["H", 0.6667, 0.1667, 0.3391], ["H", 0.8333, 0.5, 0.3391], ["H", 0.0, 0.8333, 0.3391], ["H", 0.0, 0.3333, 0.3391], ["Si", 0.0038, 0.5025, 0.9977], ["Si", 0.1641, 0.8294, 0.9996], ["Si", 0.9983, 0.9917, 0.9991], ["Si", 0.1708, 0.3304, 0.9989], ["Si", 0.3472, 0.6665, 0.9975], ["Si", 0.3352, 0.1633, 0.0015], ["Si", 0.5012, 0.4928, 0.0006], ["Si", 0.6688, 0.835, 0.0005], ["Si", 0.509, 0.0072, 0.9988], ["Si", 0.6667, 0.3346, 0.0004], ["Si", 0.8299, 0.6633, 0.0046], ["Si", 0.8336, 0.1686, 0.0001], ["C", 0.1742, 0.6664, 0.011], ["C", 0.3346, 0.9958, 0.0124], ["C", 0.1653, 0.1615, 0.0128], ["C", 0.3356, 0.4971, 0.0129], ["C", 0.5031, 0.8366, 0.013], ["C", 0.5001, 0.3294, 0.0151], ["C", 0.6634, 0.6649, 0.0145], ["C", 0.8366, 0.0015, 0.0126], ["C", 0.6706, 0.1701, 0.0144], ["C", 0.8365, 0.4991, 0.014], ["C", 0.0002, 0.8307, 0.0151], ["C", 0.0037, 0.3343, 0.0123], ["Si", 0.1685, 0.6665, 0.0535], ["Si", 0.3337, 0.9987, 0.0542], ["Si", 0.1657, 0.1655, 0.0543], ["Si", 0.3335, 0.4994, 0.0542], ["Si", 0.4999, 0.834, 0.0541], ["Si", 0.5, 0.3326, 0.0552], ["Si", 0.665, 0.6661, 0.0551], ["Si", 0.8341, 0.0006, 0.0543], ["Si", 0.6673, 0.1673, 0.0548], ["Si", 0.8343, 0.499, 0.0548], ["Si", 0.0005, 0.8335, 0.0553], ["Si", 0.0007, 0.3338, 0.054], ["C", 0.1667, 0.5, 0.0681], ["C", 0.3333, 0.8333, 0.0681], ["C", 0.1667, 1.0, 0.0681], ["C", 0.3333, 0.3333, 0.0681], ["C", 0.5, 0.6667, 0.0681], ["C", 0.5, 0.1667, 0.0681], ["C", 0.6667, 0.5, 0.0681], ["C", 0.8333, 0.8333, 0.0681], ["C", 0.6667, 1.0, 0.0681], ["C", 0.8333, 0.3333, 0.0681], ["C", 0.0, 0.6667, 0.0681], ["C", 0.0, 0.1667, 0.0681], ["Si", 0.1667, 0.5, 0.1092], ["Si", 0.3333, 0.8333, 0.1092], ["Si", 0.1667, 1.0, 0.1092], ["Si", 0.3333, 0.3333, 0.1092], ["Si", 0.5, 0.6667, 0.1092], ["Si", 0.5, 0.1667, 0.1092], ["Si", 0.6667, 0.5, 0.1092], ["Si", 0.8333, 0.8333, 0.1092], ["Si", 0.6667, 1.0, 0.1092], ["Si", 0.8333, 0.3333, 0.1092], ["Si", 0.0, 0.6667, 0.1092], ["Si", 0.0, 0.1667, 0.1092], ["C", 0.1667, 0.6667, 0.1229], ["C", 0.3333, 0.0, 0.1229], ["C", 0.1667, 0.1667, 0.1229], ["C", 0.3333, 0.5, 0.1229], ["C", 0.5, 0.8333, 0.1229], ["C", 0.5, 0.3333, 0.1229], ["C", 0.6667, 0.6667, 0.1229], ["C", 0.8333, 0.0, 0.1229], ["C", 0.6667, 0.1667, 0.1229], ["C", 0.8333, 0.5, 0.1229], ["C", 0.0, 0.8333, 0.1229], ["C", 0.0, 0.3333, 0.1229], ["Si", 0.1667, 0.6667, 0.1638], ["Si", 0.3333, 0.0, 0.1638], ["Si", 0.1667, 0.1667, 0.1638], ["Si", 0.3333, 0.5, 0.1638], ["Si", 0.5, 0.8333, 0.1638], ["Si", 0.5, 0.3333, 0.1638], ["Si", 0.6667, 0.6667, 0.1638], ["Si", 0.8333, 0.0, 0.1638], ["Si", 0.6667, 0.1667, 0.1638], ["Si", 0.8333, 0.5, 0.1638], ["Si", 0.0, 0.8333, 0.1638], ["Si", 0.0, 0.3333, 0.1638], ["C", 1.0, 0.5, 0.1774], ["C", 0.1667, 0.8333, 0.1774], ["C", 0.0, 0.0, 0.1774], ["C", 0.1667, 0.3333, 0.1774], ["C", 0.3333, 0.6667, 0.1774], ["C", 0.3333, 0.1667, 0.1774], ["C", 0.5, 0.5, 0.1774], ["C", 0.6667, 0.8333, 0.1774], ["C", 0.5, 1.0, 0.1774], ["C", 0.6667, 0.3333, 0.1774], ["C", 0.8333, 0.6667, 0.1774], ["C", 0.8333, 0.1667, 0.1774], ["Si", 1.0, 0.5, 0.2184], ["Si", 0.1667, 0.8333, 0.2184], ["Si", 0.0, 0.0, 0.2184], ["Si", 0.1667, 0.3333, 0.2184], ["Si", 0.3333, 0.6667, 0.2184], ["Si", 0.3333, 0.1667, 0.2184], ["Si", 0.5, 0.5, 0.2184], ["Si", 0.6667, 0.8333, 0.2184], ["Si", 0.5, 1.0, 0.2184], ["Si", 0.6667, 0.3333, 0.2184], ["Si", 0.8333, 0.6667, 0.2184], ["Si", 0.8333, 0.1667, 0.2184], ["C", 0.1667, 0.6667, 0.2321], ["C", 0.3333, 0.0, 0.2321], ["C", 0.1667, 0.1667, 0.2321], ["C", 0.3333, 0.5, 0.2321], ["C", 0.5, 0.8333, 0.2321], ["C", 0.5, 0.3333, 0.2321], ["C", 0.6667, 0.6667, 0.2321], ["C", 0.8333, 0.0, 0.2321], ["C", 0.6667, 0.1667, 0.2321], ["C", 0.8333, 0.5, 0.2321], ["C", 0.0, 0.8333, 0.2321], ["C", 0.0, 0.3333, 0.2321], ["H", 0.1667, 0.6667, 0.2553], ["H", 0.3333, 0.0, 0.2553], ["H", 0.1667, 0.1667, 0.2553], ["H", 0.3333, 0.5, 0.2553], ["H", 0.5, 0.8333, 0.2553], ["H", 0.5, 0.3333, 0.2553], ["H", 0.6667, 0.6667, 0.2553], ["H", 0.8333, 0.0, 0.2553], ["H", 0.6667, 0.1667, 0.2553], ["H", 0.8333, 0.5, 0.2553], ["H", 0.0, 0.8333, 0.2553], ["H", 0.0, 0.3333, 0.2553], ["O", 0.2299, 0.7717, 0.9066], ["Ta", 0.2229, 0.5646, 0.8005], ["Si", 0.0409, 0.7138, 0.7061], ["O", 0.5102, 0.8488, 0.8626], ["Ta", 0.7946, 0.3481, 0.7413], ["O", 0.6414, 0.9367, 0.7792], ["O", 0.3343, 0.1606, 0.966], ["O", 0.6499, 0.9737, 0.6767], ["O", 0.3338, 0.6667, 0.6311], ["O", 0.1427, 0.1853, 0.8138], ["N", 0.7775, 0.5044, 0.8193], ["O", 0.8264, 0.9777, 0.828], ["O", 0.4178, 0.7442, 0.8051], ["N", 0.5219, 0.1058, 0.9085], ["N", 0.334, 0.1975, 0.6344], ["Ta", 0.949, 0.3352, 0.8763], ["O", 0.1161, 0.8027, 0.6318], ["N", 0.483, 0.2112, 0.7986], ["Ta", 0.4042, 0.1866, 0.8825], ["O", 0.2724, 0.4668, 0.8289], ["N", 0.9363, 0.5999, 0.679], ["N", 0.9262, 0.0902, 0.7729], ["N", 0.9853, 0.4818, 0.7391], ["Ta", 0.0433, 0.6152, 0.9104], ["Ta", 0.1655, 0.2354, 0.7671], ["N", 0.514, 0.8844, 0.7232], ["N", 0.3707, 0.3247, 0.7544], ["Ta", 0.634, 0.8083, 0.7038], ["Si", 0.4946, 0.2644, 0.6537], ["Si", 0.6485, 0.5805, 0.6519], ["O", 0.3466, 0.9306, 0.7685], ["O", 0.574, 0.2712, 0.8562], ["Si", 0.983, 0.7468, 0.6546], ["O", 0.8445, 0.2194, 0.9108], ["O", 0.074, 0.2712, 0.8622], ["Ta", 0.325, 0.2858, 0.939], ["O", 0.1245, 0.8149, 0.9644], ["Si", 0.1596, 0.5594, 0.7294], ["O", 0.5055, 0.4713, 0.9653], ["Ta", 0.3767, 0.1274, 0.7667], ["O", 0.3914, 0.6649, 0.9628], ["Si", 0.9461, 0.5925, 0.8372], ["O", 0.1861, 0.4436, 0.7098], ["O", 0.8327, 0.185, 0.9637], ["O", 0.9835, 0.9517, 0.9634], ["Ta", 0.4388, 0.829, 0.7616], ["O", 0.7543, 0.1318, 0.7345], ["Ta", 0.8117, 0.4072, 0.661], ["N", 0.0087, 0.4996, 0.9597], ["Ta", 0.013, 0.9433, 0.7212], ["O", 0.825, 0.6675, 0.9687], ["O", 0.6768, 0.8645, 0.6283], ["Ta", 0.6746, 0.2032, 0.9371], ["O", 0.6159, 0.0567, 0.825], ["O", 0.6344, 0.6934, 0.6732], ["O", 0.5043, 0.3692, 0.9142], ["O", 0.5443, 0.6255, 0.7276], ["Si", 0.9732, 0.8003, 0.9513], ["O", 0.0814, 0.6015, 0.8161], ["O", 0.3341, 0.995, 0.8687], ["O", 0.5442, 0.0446, 0.9643], ["Ta", 0.963, 0.9863, 0.801], ["Si", 0.2091, 0.3012, 0.8412], ["N", 0.8126, 0.1683, 0.6333], ["Si", 0.164, 0.1821, 0.6414], ["O", 0.1254, 0.3813, 0.7815], ["N", 0.9181, 0.6969, 0.9208], ["N", 0.2787, 0.6297, 0.7582], ["O", 0.6367, 0.3111, 0.6296], ["Ta", 0.5936, 0.0948, 0.7031], ["N", 0.8219, 0.8968, 0.7183], ["Ta", 0.5156, 0.4392, 0.7244], ["O", 0.0013, 0.7695, 0.7365], ["Ta", 0.6639, 0.2759, 0.8207], ["O", 0.6108, 0.6498, 0.9258], ["N", 0.6684, 0.3482, 0.9632], ["N", 0.8194, 0.6679, 0.6346], ["N", 0.0961, 0.453, 0.9079], ["O", 0.6699, 0.8405, 0.9653], ["Si", 0.672, 0.0057, 0.6411], ["O", 0.5209, 0.9951, 0.6293], ["O", 0.5116, 0.8348, 0.9195], ["O", 0.035, 0.0273, 0.6288], ["Si", 0.5432, 0.7385, 0.9423], ["O", 0.7633, 0.408, 0.9144], ["Si", 0.7731, 0.1048, 0.7694], ["O", 0.1074, 0.1778, 0.7257], ["O", 0.1865, 0.7016, 0.7101], ["O", 0.1668, 0.3221, 0.6275], ["N", 0.7663, 0.288, 0.6954], ["O", 0.5203, 0.5142, 0.6283], ["Ta", 0.4245, 0.908, 0.8928], ["O", 0.8353, 0.2918, 0.8434], ["O", 0.9547, 0.4719, 0.6305], ["N", 0.1524, 0.0429, 0.7697], ["Ta", 0.6094, 0.8805, 0.8268], ["O", 0.4872, 0.1354, 0.6748], ["N", 0.6149, 0.428, 0.673], ["Ta", 0.6872, 0.5126, 0.9351], ["O", 0.3597, 0.3438, 0.6961], ["O", 0.3306, 0.2791, 0.8561], ["Si", 0.7811, 0.673, 0.8192], ["O", 0.9374, 0.7443, 0.8392], ["O", 0.8552, 0.787, 0.7909], ["Si", 0.1919, 0.3012, 0.7], ["O", 0.1111, 0.1901, 0.674], ["N", 0.7663, 0.2538, 0.7805], ["O", 0.6491, 0.7014, 0.8275], ["N", 0.2441, 0.1577, 0.9092], ["O", 0.6873, 0.4525, 0.7385], ["N", 0.0496, 0.8666, 0.6856], ["Ta", 0.0206, 0.346, 0.9425], ["N", 0.1737, 0.3215, 0.9607], ["O", 0.5081, 0.1595, 0.7331], ["N", 0.982, 0.5433, 0.8704]]}, "definitions": "The barrier for holes is the channel's valence edge less the insulator's, and that for electrons is the insulator's conduction edge less the channel's. By our own rule, the glass's valence edge passes over one filled level for every 20 anions, which in oxides usually puts it 0.2 to 0.7 eV under the highest, and with nitrogen can put it further. Its conduction edge passes over up to as many empty levels that are spread over fewer than ten atoms.", "run_times": ["r²SCAN and HSE06 on the channel's crystal (8 atoms): 8 s on 16 vCPUs (Intel Xeon).", "melt, quench and vibrations of the glass with PET-MAD, 6 runs (105 atoms): 1,956 to 2,543 s each on 4 vCPUs (AMD EPYC).", "r²SCAN relaxation of the glass in the DFT code, 6 runs (105 atoms): 209 to 774 s each on 16 vCPUs (Intel Xeon).", "levels of the glass in the DFT code, once with HSE06 and twice with dielectric-dependent PBE0, 6 runs (105 atoms): 257 to 499 s each on 16 vCPUs (Intel Xeon).", "melt and quench of the insulator on the channel with PET-MAD, 10 runs (283 atoms): 594 to 4,422 s each on 16 vCPUs (AMD EPYC, Intel Xeon).", "r²SCAN relaxation of the stack in the DFT code, 10 runs (379 atoms): 228 to 555 s each on 16 vCPUs (Intel Xeon)."]}